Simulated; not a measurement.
{"formula": "SrLaCrO4", "space_group": "I4mm", "property": "phonon spectrum", "method": {"name": "harmonic phonons by finite displacements in r²SCAN+U", "program": "The DFT code for the forces and phonopy 4.13 for the dynamical matrices, with our own scripts for the force constants, their interpolation and the sums", "known_error": "In our tests of r²SCAN on magnetic insulators, mostly with a U, the highest optical frequency at Γ, without any longitudinal shift, was typically 1% from the measured one and at worst 35% (17 crystals), and the entropy, which lacks the spins' part, up to 22% too low (4). Those tests had phonopy's usual interpolation, and not this one, which hasn't been tested against measurement. It's least sure for the softest sound waves, which it can make too stiff or too soft, and so for the displacements, above all in layers, chains or molecules."}, "notes": ["The force constants are from frozen waves at 5 distinct wavevectors, on a superlattice that is at least 7 Å across.", "Its magnetic state has less symmetry than its space group, as has any distortion that comes with it, which can split modes, and where it makes two kinds of one named point, the softer is listed.", "The LO–TO splitting is from Born charges and ε∞ found by perturbation theory with PBEsol+U, on the crystal as relaxed in PBEsol+U, with a U of 2.8 eV on Cr, so the longitudinal modes and the highest frequency are less sure than the rest.", "The optical frequencies at Γ are without the shift of the longitudinal modes.", "On a superlattice under 10 Å across the displacements may be off by 5% or more, since it has few of the long waves on which they rest.", "The sums over the modes are given whether or not the crystal survives to each temperature, and leave out anharmonicity, thermal expansion and the spins' part.", "An instability between the calculated wavevectors could be missed, as could a weak one to a uniform strain.", "The Debye temperature is that of a Debye spectrum with the same mean frequency, and can lie far from the usual one, which rests on the sound waves.", "Wavevectors q are in the reciprocal axes of the conventional cell.", "The remaining notes are on the crystal's structure and ground state.", "In our tests on oxides, the gap in r²SCAN with a U missed measured ones by 0.5 eV on average, and was about as often too wide as too narrow.", "r²SCAN+U can choose the wrong magnetic order, or give one to a crystal that really has none."], "structure": {"cell": {"a": 3.871, "c": 12.416}, "sites": [["Sr", "2a", 0, 0, 0], ["La", "2a", 0, 0, 0.2824], ["Cr", "2a", 0, 0, 0.6387], ["O", "2a", 0, 0, 0.4724], ["O", "2a", 0, 0, 0.804], ["O", "4b", 0, 0.5, 0.1458]], "relaxed_in": "r²SCAN+U (U = 1 eV on Cr)", "starting_structure": "a calculated one, made by putting other elements into a structure from the Materials Project or the Crystallography Open Database and relaxing it with the learned potential PET-OMat"}, "values": {"has_imaginary_modes": false, "highest_frequency_cm-1": 788, "optical_frequencies_at_gamma_cm-1": [105, 105, 152, 152, 215, 230, 254, 254, 275, 275, 323, 357, 387, 388, 489, 511, 634, 634], "highest_longitudinal_frequency_at_gamma_cm-1": 725, "frequencies_at_zone_boundary_cm-1": {"q = (1/2, 1/2, 0)": [53, 83, 131, 137, 139, 156, 162, 179, 212, 241, 289, 292, 365, 377, 413, 432, 437, 454, 500, 661, 788], "q = (0, 0, 1)": [75, 75, 94, 94, 154, 154, 156, 182, 218, 219, 219, 298, 298, 322, 387, 387, 447, 536, 601, 634, 634], "q = (1/2, 0, 1/2)": [86, 107, 120, 129, 142, 166, 186, 205, 246, 257, 292, 333, 335, 337, 370, 410, 428, 494, 519, 630, 750]}, "dispersion_cm-1": {"(ζ, 0, 0)": {"ζ = 0": [0, 0, 0, 105, 109, 152, 215, 230, 234, 254, 254, 275, 279, 323, 357, 387, 452, 489, 511, 634, 724], "ζ = 1/4*": [68, 80, 105, 116, 133, 166, 190, 197, 252, 259, 285, 294, 308, 353, 366, 372, 457, 479, 512, 632, 738], "ζ = 1/2*": [86, 107, 109, 133, 156, 167, 186, 190, 247, 257, 305, 333, 333, 338, 363, 404, 446, 474, 527, 630, 750], "ζ = 3/4*": [84, 95, 104, 128, 156, 168, 180, 186, 236, 238, 247, 309, 318, 343, 371, 409, 437, 498, 531, 632, 721], "ζ = 1": [75, 75, 94, 94, 154, 154, 156, 182, 218, 219, 219, 298, 298, 322, 387, 387, 447, 536, 601, 634, 634]}, "(ζ, ζ, 0)": {"ζ = 0": [0, 0, 0, 105, 109, 152, 215, 230, 234, 254, 254, 275, 279, 323, 357, 387, 452, 489, 511, 634, 724], "ζ = 1/8*": [56, 69, 89, 108, 111, 171, 204, 208, 245, 259, 264, 282, 299, 339, 361, 381, 455, 482, 510, 635, 732], "ζ = 1/4*": [99, 99, 106, 121, 133, 183, 190, 202, 238, 264, 273, 285, 348, 364, 369, 389, 451, 468, 509, 642, 751], "ζ = 3/8*": [85, 92, 126, 129, 141, 162, 182, 202, 211, 241, 284, 291, 368, 375, 403, 418, 432, 458, 506, 654, 776], "ζ = 1/2": [53, 83, 131, 137, 139, 156, 162, 179, 212, 241, 289, 292, 365, 377, 413, 432, 437, 454, 500, 661, 788]}, "(0, 0, ζ)": {"ζ = 0": [0, 0, 0, 105, 105, 152, 152, 223, 243, 254, 254, 275, 275, 323, 387, 388, 472, 511, 598, 634, 634], "ζ = 1/4*": [25, 25, 47, 104, 104, 153, 153, 220, 240, 246, 246, 281, 281, 323, 387, 388, 468, 516, 599, 634, 634], "ζ = 1/2*": [47, 47, 91, 102, 102, 153, 153, 211, 232, 233, 233, 290, 290, 322, 387, 388, 458, 525, 600, 634, 634], "ζ = 3/4*": [66, 66, 97, 97, 132, 153, 154, 197, 222, 223, 223, 296, 296, 322, 387, 387, 450, 533, 601, 634, 634], "ζ = 1": [75, 75, 94, 94, 154, 154, 156, 182, 218, 219, 219, 298, 298, 322, 387, 387, 447, 536, 601, 634, 634]}}, "density_of_states": {"bin_width_cm-1": 40, "percent_of_modes": [0, 2, 13, 9, 12, 7, 9, 7, 5, 10, 6, 4, 6, 1, 0, 3, 2, 0, 3, 1]}, "mean_frequency_cm-1": 308, "mean_frequency_by_element_cm-1": {"Sr": 148, "La": 134, "Cr": 334, "O": 384}, "debye_temperature_of_the_mean_frequency_K": 590, "widest_gap_cm-1": 29, "branch_groups": [{"branches": 19, "range_cm-1": [0, 601], "kinetic_energy_percent": {"O": 54, "La": 16, "Sr": 16, "Cr": 15}}, {"branches": 2, "range_cm-1": [630, 788], "kinetic_energy_percent": {"O": 92}}], "zero_point_energy_meV_per_atom": 57.2, "vibrational_free_energy_meV_per_atom": {"50 K": 57, "100 K": 55, "200 K": 45, "298 K": 26, "600 K": -70, "1000 K": -254}, "vibrational_entropy_J_per_K_mol_atoms": {"50 K": 1.4, "100 K": 5.7, "200 K": 14.8, "298 K": 22.2, "600 K": 37.7, "1000 K": 50.0}, "isochoric_heat_capacity_J_per_K_mol_atoms": {"50 K": 3.4, "100 K": 9.4, "200 K": 16.8, "298 K": 20.3, "600 K": 23.5, "1000 K": 24.4}, "isochoric_specific_heat_at_298_K_J_per_g_K": 0.415, "mean_on_site_force_constant_N_per_m": {"Sr": 130, "La": 183, "Cr": 393, "O": 167}, "rms_displacement_along_one_axis_at_298_K_Å": {"Sr": 0.072, "La": 0.068, "Cr": 0.053, "O": 0.087}, "rms_displacement_along_one_axis_at_0_K_Å": {"Sr": 0.038, "La": 0.033, "Cr": 0.034, "O": 0.059}, "rms_displacement_by_axis_at_298_K_Å": {"Sr": {"c": 0.06, "perpendicular to c": 0.078}, "La": {"c": 0.057, "perpendicular to c": 0.073}, "Cr": {"c": 0.061, "perpendicular to c": 0.049}, "O": {"c": 0.083, "perpendicular to c": 0.089}}}, "ground_state": {"method": "r²SCAN+U", "program": "dft", "energy_above_hull_meV_per_atom": 0, "magnetic_order": "antiferromagnetic"}, "notes_on_the_results": {"notes": ["For the interpolation, each force constant, apart from the dipoles' part, which is summed by Ewald's method, is shared among its pair's periodic images, with weights that fall as the seventh power of their distance, and the shares are then adjusted to meet Born and Huang's conditions of rotational invariance and zero stress. That leaves the modes at the superlattice's own wavevectors as they were calculated.", "The zone's boundary is listed only where a wave doubles the cell. The softest mode there has 58% of its kinetic energy on O and 38% on La, and moves the atoms mostly perpendicular to c. O moves furthest.", "The forces are those of its calculated antiferromagnetic order at 0 K.", "The dispersion's lines are in the reciprocal axes of the conventional cell, and run from Γ up to the wave that doubles the primitive cell. A point with * is interpolated, which is least sure for the lowest branches, and can make a real mode imaginary, or an imaginary one real. At ζ = 0 the longitudinal modes have their shift for that direction. On a superlattice under 10 Å across, a low mode with * can be off by half or more, as one was in our test of HfVGe. The moments make some equivalent directions unlike. Each line is only one of those, and its indices don't say which."]}, "run_times": {"this_property": ["r²SCAN+U single point (14 atoms, 128 k-points, spin-polarised): 30 s on 4 vCPUs (AMD EPYC).", "r²SCAN+U single point, 56 runs (spin-polarised): from 14 s (14 atoms, 128 k-points) to 37 s (28 atoms, 64 k-points) on 16 vCPUs (AMD EPYC), summing to 23 min.", "PBEsol+U single point, 2 runs (14 atoms, spin-polarised): 13 s (75 k-points) and 18 s (200 k-points) on 4 vCPUs (AMD EPYC).", "PBEsol+U relaxation (14 atoms, 75 k-points, spin-polarised, 6 steps): 12 s on 16 vCPUs (AMD EPYC).", "PBEsol+U single point with band energies (14 atoms, 200 k-points, bands at 63 k-points, spin-polarised): 16 s on 16 vCPUs (AMD EPYC).", "PBEsol+U single point with band energies (14 atoms, 200 k-points, bands at 9 k-points, spin-polarised): 25 s on 4 vCPUs (AMD EPYC).", "PBEsol+U DFPT permittivity and Born charges with their ground state (14 atoms, 96 k-points, further k-points of its own for the field's response, spin-polarised): 36 s on 16 vCPUs (AMD EPYC).", "phonopy, phonon spectrum and thermal properties from given force constants (7 atoms): 4 s on 4 vCPUs (AMD EPYC).", "phonopy, phonon spectrum and thermal properties from given force constants (7 atoms): 13 s on 1 vCPU (Intel Xeon).", "phonopy, phonon density of states from given force constants (7 atoms): 5 s on 1 vCPU (Intel Xeon).", "phonopy, phonon dispersion from given force constants (7 atoms): 1 s on 1 vCPU (Intel Xeon).", "Together these used 6.6 vCPU-hours."]}}